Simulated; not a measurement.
{"formula": "RbDy2CuSe4", "space_group": "Cmcm", "property": "band gap", "method": {"name": "HSE06, without phonons or spin–orbit coupling", "program": "our DFT code", "known_error": "In our tests on 80 compounds of Cu or Ag, HSE06 missed the measured gap by 0.35 eV on average, and was usually too narrow."}, "notes": ["Real 4f levels can lie within the gap, and absorb light below it.", "Coordinates of k are in the reciprocal axes of the conventional cell.", "The remaining notes are on the crystal's structure and ground state.", "Dy is calculated as trivalent, with its 4f electrons held in the core, so their moment and levels are left out. Its PAW file is pslibrary's, regenerated with an added f projector that was set by agreement with VASP."], "values": {"band_gap_eV": 1.68, "gap_type": "indirect", "valence_top_at": "Γ", "conduction_bottom_at": "zone-boundary point k = (0, 1, 0)", "least_direct_gap_eV": 1.91, "least_direct_gap_at": "zone-boundary point k = (0, 1, 0)"}, "structure": {"cell": {"a": 4.098, "b": 14.102, "c": 14.247}, "sites": [["Rb", "4c", 0, 0.1102, 0.25], ["Dy", "8f", 0, 0.3657, 0.0635], ["Cu", "4c", 0, 0.837, 0.25], ["Se", "4a", 0, 0, 0], ["Se", "4c", 0, 0.4302, 0.25], ["Se", "8f", 0, 0.2632, 0.6102]], "relaxed_in": "r²SCAN+rVV10", "starting_structure": "a measured one from the Crystallography Open Database"}, "ground_state": {"method": "r²SCAN+rVV10", "program": "our DFT code", "energy_above_hull_meV_per_atom": 0, "band_gap_eV": 1.05, "magnetic_order_without_4f_moments": "none"}, "run_times": {"this_property": ["Our DFT code, HSE06 single point with band energies (16 atoms, 40 k-points, bands at 2 k-points): 2.9 min on 32 vCPUs (AMD EPYC)."]}}